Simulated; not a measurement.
{"formula": "Ti4V2Mo5", "space_group": "P-1", "property": "electric field gradients and quadrupole couplings", "method": {"name": "r²SCAN", "program": "dft", "known_error": "In our tests on 74 crystals, none a known magnet or with a U, 83 quadrupole couplings lay typically 10% from the measured ones, but small ones can be far off, and in four salts with nearly degenerate d orbitals Fe's Mössbauer splittings were mostly 1.6 to 3 times too large."}, "notes": ["The gradients are for atoms at rest. Vzz is the tensor's principal value of largest size. A coupling is the size of eQVzz/h, for the isotope's tabulated quadrupole moment Q (Stone, IAEA, INDC(NDS)-0833, 2021). A site's number counts its element's sites in the structure's order.", "The gradients are those of the magnetic state, whose order, uneven filling of the orbitals or slight distortion can give a site a gradient or an asymmetry that the structure's symmetry forbids. Where it makes a site's atoms differ, the largest is given. An NQR line leaves out the hyperfine field of that order, which would split it."], "caution": "Some of these results are doubtful; see the notes after them.", "values": {"sites": {"Ti1": {"Vzz_1e21_V_per_m2": 0.72, "asymmetry": 0.87, "isotope": "49Ti", "quadrupole_coupling_size_MHz": 4.29, "highest_NQR_line_MHz": 0.844}, "Ti2": {"Vzz_1e21_V_per_m2": -1.24, "asymmetry": 0.99, "isotope": "49Ti", "quadrupole_coupling_size_MHz": 7.4, "highest_NQR_line_MHz": 1.42}, "V": {"Vzz_1e21_V_per_m2": 1.45, "asymmetry": 0.83, "Vzz_axis": "towards a neighbouring Ti", "isotope": "51V", "quadrupole_coupling_size_MHz": 1.82, "highest_NQR_line_MHz": 0.362}, "Mo1": {"Vzz_1e21_V_per_m2": 5.14, "asymmetry": 0.77, "isotope": "95Mo", "quadrupole_coupling_size_MHz": 2.73, "highest_NQR_line_MHz": 0.751}, "Mo2": {"Vzz_1e21_V_per_m2": 3.88, "asymmetry": 0.75, "isotope": "95Mo", "quadrupole_coupling_size_MHz": 2.06, "highest_NQR_line_MHz": 0.569}, "Mo3": {"Vzz_1e21_V_per_m2": 7.5, "asymmetry": 0.3, "isotope": "95Mo", "quadrupole_coupling_size_MHz": 3.99, "highest_NQR_line_MHz": 1.18}}}, "structure": {"cell": {"a": 2.784, "b": 6.752, "c": 9.188, "alpha": 90.34, "beta": 85.32, "gamma": 81.39}, "sites": [["Ti", "2i", 0.1083, 0.1842, 0.5505], ["Ti", "2i", 0.1903, 0.3534, 0.091], ["V", "2i", 0.3773, 0.7253, 0.1834], ["Mo", "1a", 0, 0, 0], ["Mo", "2i", 0.2956, 0.5449, 0.6377], ["Mo", "2i", 0.4393, 0.911, 0.728]], "relaxed_in": "r²SCAN", "starting_structure": "a calculated one from the Alexandria database"}, "ground_state": {"method": "r²SCAN", "program": "dft", "energy_above_hull_meV_per_atom": 58, "magnetic_order": "antiferromagnetic"}, "notes_on_the_results": {"notes": ["By Löwdin's projections, V's d orbitals hold 3.91 electrons, and dxy + dx²−y² − (dxz + dyz)/2 − dz² is −0.01, with z along the axis of Vzz. These counts move charge from anions to cations, so they compare only between sites with like neighbours, and to about 0.03 electron. A positive imbalance makes Vzz more positive, but uneven p orbitals, which aren't counted, often outweigh it.", "At Ti1, Ti2, Mo1, Mo2 and Mo3, a coarser mesh of k-points may change the gradient by up to a quarter, or by 0.04 × 10²¹ V/m² where it is small.", "Where the asymmetry is near 1, Vzz's sign and axis say little.", "The remaining notes are on the crystal's structure and ground state.", "DFT often gives a metal weak moments that the real one lacks, so this one's may not be real."]}, "run_times": {"this_property": ["r²SCAN single point with electric field gradients, 2 runs (22 atoms, spin-polarised): 4.0 min (288 k-points) and 21 min (600 k-points) on 16 vCPUs.", "r²SCAN single point (22 atoms, 320 k-points, spin-polarised): 8.1 min on 16 vCPUs (Intel Xeon).", "Together these used 8.9 vCPU-hours."]}}